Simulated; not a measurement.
{"property": "adsorption energy", "adsorbate": "pyridine", "adsorbate_name": "pyridine", "adsorbate_formula": "C5H5N", "surface": "TiN(111), with a full layer of NH in the places of the next N", "series": ["Adsorption of aromatic rings on TiN(111), with a full layer of NH in the places of the next N, changing the ring", "Adsorption of pyridine on NHx-ended nitrides, changing the nitride", "Adsorption of pyridine on TiN(111), changing how the surface is ended"], "definition": "The energy of the slab with one adsorbate, less those of the relaxed clean slab and the free adsorbate, so that a negative one means binding. It has no zero-point, thermal or spin–orbit term.", "method": "Plane-wave PAW DFT, with a dipole correction and Gaussian smearing of 0.2 eV, extrapolated to none. r²SCAN+rVV10 relaxed the slabs at a cutoff of 570 eV with a shifted 2×2 mesh, and their energies are single points with a shifted 3×3 mesh. rev-vdW-DF2 and vdW-DF2 each relaxed the lowest structure and its references again, with no search of its own (so a looser form may be lower in it) and with the slab scaled to its own lattice, at 510 eV (570 for vdW-DF2). The free adsorbate is in a box, at Γ with 0.01 eV of smearing, relaxed from a conformer that the learned potential OrbMol chose. The DFT code's cutoffs are the middle of a smooth edge, and its single points have its search for lower electronic states. The slab's runs have no spin.", "slab": "The slab was cut from the bulk crystal, with 7 atomic layers, of which 4 are Ti. The lowest 3 are held at the bulk's places. A held layer of O covers its back. Its cell has 48 Ti, 48 N, 12 H and 12 O, and one adsorbate on one side, which is 1.08 per nm².", "search": "The learned potential PET-MAD with D3 and another learned potential proposed poses from 240 starts and 64 further moves. DFT took a few steps in 10 trials, and went on to relax 4. The search was for the whole molecule, and didn't look for its reactions, whose products may lie much lower. Starts were put in contact, so a barrier may lie between the gas and a structure here.", "known_errors": "This sort of face wasn't checked against measurements. On others r²SCAN+rVV10 mostly bound small adsorbates too strongly, with mean errors of 23% for atoms, radicals and CO on bare metals, 31% for other molecules there and 41% on bare conducting compounds. Against the RPA on its own structures, on Cu, Ru, Mo and TiN, r²SCAN+rVV10 bound molecules more strongly by 0.42 eV on average (44%, in 38 cases), and atoms and radicals by 0.45 eV (12%, in 17). rev-vdW-DF2 did so by 21% and 13%. In 70 random cases, two searches that were at least as thorough as this one differed by over 0.05 eV in five (by up to 1.2 eV, or about 50%), and in a sixth only one of them found a minimum with the molecule whole. So a lower structure is missed in a few per cent or more. In 25 cases, 1.3 to 2 times the area moved the energy by 0.02 eV on average (1%), and 0.19 at most. On ten metallic faces two more held layers moved CO's and O's energies by 0.06 eV on average (2%), and by 0.13 at most.", "notes": ["The full, ordered layer is an idealised ending."], "adsorption_energy_eV": {"r²SCAN+rVV10": -0.47, "rev-vdW-DF2": -0.41, "vdW-DF2": -0.43}, "agreement": "The 3 functionals agree on the sign. They span 0.06 eV, or 13% of r²SCAN+rVV10's value.", "in_r²SCAN+rVV10": {"geometry": {"about": "A bond here is a distance within 0.4 Å of the sum of two covalent radii, or 0.3 Å with H.", "binding": "No atom of it is within bonding distance of the surface, and it has no ordinary hydrogen bond.", "pair_that_comes_nearest_to_a_bond_ang": {"adsorbate C to surface H": 2.6}, "height_of_its_lowest_N_over_the_outermost_N_ang": 3.2, "largest_move_in_the_slab_but_for_H_ang": {"N": 0.02}, "shortest_distance_to_its_periodic_images_ang": 5.47}, "parts_of_the_energy_eV": {"straining_the_slab": 0.01, "straining_the_adsorbate": 0.0, "between_its_periodic_images_without_the_slab": -0.01, "joining_the_two_in_those_shapes": -0.47}, "rVV10's_term_within_the_whole_eV": -0.33, "bader_charges_e": {"net_on_the_adsorbate's_atoms": 0.0}, "dipole_of_the_free_adsorbate_debye": 2.27, "work_function_clean_and_covered_eV": [2.49, 2.48], "other_relaxed_structures": [{"binding": "No atom of it is within bonding distance of the surface. It accepts 1 hydrogen bond.", "energy_from_the_same_zero_eV": -0.46}], "structure": {"about": "In Å, from the slab's nearest atom, with z along the outward normal.", "cell_ang": [[10.347, 0.0, 0.0], [-5.174, 8.961, 0.0], [0.0, 0.0, 31.0]], "adsorbate": ["C -0.71 4.11 2.33", "C -1.34 2.87 2.29", "C -0.56 1.72 2.22", "N 0.78 1.74 2.19", "C 1.37 2.94 2.23", "C 0.68 4.14 2.29", "H -1.29 5.02 2.37", "H -2.42 2.79 2.31", "H -1.02 0.74 2.19", "H 2.46 2.93 2.19", "H 1.22 5.08 2.31"], "nearest_atoms_of_the_slab": ["H 0.00 0.00 0.00", "H -0.08 2.95 -0.02", "H 2.49 4.44 0.00", "H -2.65 1.48 0.00", "H 2.44 1.42 0.00", "H -0.07 5.92 0.00", "H -2.65 4.43 0.00", "H 5.09 2.95 0.01", "N -0.07 -0.02 -1.01", "N -0.07 2.96 -1.03", "N 2.51 1.47 -1.01", "H -2.66 -1.52 0.01", "N 2.51 4.46 -1.01", "N -2.65 1.47 -1.01", "N -0.07 5.95 -1.01", "H -2.68 7.46 0.01", "N -2.66 4.46 -1.01"]}}, "as_the_other_functionals_relaxed_it": {"rev-vdW-DF2": {"lattice_longer_by_percent": 0.1, "binding": "No atom of it is within bonding distance of the surface. It accepts 1 hydrogen bond.", "distance_from_its_C_to_H_ang": 2.5}, "vdW-DF2": {"lattice_longer_by_percent": 2.5, "distance_from_its_N_to_H_ang": 2.48}}, "orbital_levels_from_the_vacuum_eV": {"about": "An empty level within 1.2 eV of the vacuum is left out.", "r²SCAN+rVV10": {"free_adsorbate": {"highest_filled": -6.22, "lowest_empty": -1.66}}}, "runs_below": "They are those on the slab with its adsorbate, and any that ran out of memory. The references' had like inputs, and are left out with their warnings. The first steps were stopped after six on purpose, which the DFT code can call a failure.", "run_times": ["relaxations with a learned potential, and not DFT (131 atoms): 24 s on one shared H100.", "search for poses with the learned potential PET-MAD-S 1.6.0 and D3 (131 atoms): 2,204 s on 16 vCPUs (AMD EPYC).", "r²SCAN+rVV10 first steps from several poses in the DFT code, 3 runs (131 atoms): 725 to 1,237 s each on 8 vCPUs (AMD EPYC).", "r²SCAN+rVV10 relaxation, 4 runs (131 atoms): 90 to 781 s each on 8 vCPUs (AMD EPYC).", "run in the DFT code that needed more memory, 2 runs: 398 to 740 s each on 8 vCPUs (AMD EPYC).", "r²SCAN+rVV10 single point (131 atoms): 428 s on 16 vCPUs (AMD EPYC).", "r²SCAN+rVV10 single point, 2 runs (131 atoms): 594 to 653 s each on 8 vCPUs (AMD EPYC).", "rev-vdW-DF2 relaxation (131 atoms): 954 s on 8 vCPUs (AMD EPYC).", "rev-vdW-DF2 single point (131 atoms): 194 s on 8 vCPUs (Intel Xeon).", "vdW-DF2 relaxation (131 atoms): 1,439 s on 8 vCPUs (AMD EPYC).", "vdW-DF2 single point (131 atoms): 105 s on 16 vCPUs (AMD EPYC)."]}